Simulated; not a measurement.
{"formula": "BaSr4S5", "space_group": "Immm", "property": "refractive index and optical absorption", "method": {"name": "r²SCAN+rVV10 by independent particles, moved to HSE06's gap, without excitons, local fields, phonons or spin–orbit coupling", "program": "dft", "known_error": "In our tests on 54 crystals with direct gaps over 1.2 eV, it missed the refractive index measured below the gap by 3% on average, while Abbe numbers were about a quarter too high, and absorption near the edge was often only half the measured."}, "notes": ["The onsets share the error of HSE06's gap. In our tests on 150 semiconductors to which it gave 1 to 4 eV, HSE06 missed the measured gap by 0.3 eV on average, and was up to about 1 eV too narrow in ionic ones.", "Coordinates of k are in the reciprocal axes of the conventional cell.", "The remaining notes are on the crystal's structure and ground state.", "The gap in r²SCAN+rVV10 is typically 20 to 30% too narrow, by our tests."], "structure": {"cell": {"a": 4.301, "b": 6.108, "c": 21.57}, "sites": [["Ba", "2a", 0, 0, 0], ["Sr", "4i", 0, 0, 0.2023], ["Sr", "4i", 0, 0, 0.3983], ["S", "2d", 0.5, 0, 0.5], ["S", "4j", 0.5, 0, 0.106], ["S", "4j", 0.5, 0, 0.3007]], "relaxed_in": "r²SCAN+rVV10", "starting_structure": "a calculated one from the Alexandria database"}, "values": {"refractive_index_at_long_wavelengths": 2.08, "electronic_permittivity": 4.33, "refractive_index_at_589_nm": 2.16, "birefringence_at_long_wavelengths": 0.002, "birefringence_at_589_nm": 0.002, "abbe_number": 18, "onset_of_direct_absorption_at_1_per_μm_eV": 3.66, "onset_above_band_gap_eV": 0.33, "onset_of_direct_absorption_at_10_per_μm_eV": 3.95, "direct_absorption_at_589_nm_per_μm": 0, "efficiency_of_an_ideal_solar_cell_0.5_μm_thick_by_direct_absorption_percent": 0.9}, "ground_state": {"method": "r²SCAN+rVV10", "program": "dft", "energy_above_hull_meV_per_atom": 14, "magnetic_order": "none"}, "notes_on_the_results": {"notes": ["Every transition is moved up by 0.62 eV, which makes the least direct gap 3.47 eV, as in HSE06. The band gap in HSE06 is 3.33 eV, and without phonons nothing is absorbed between the two.", "The transition across r²SCAN+rVV10's least direct gap, at the zone-boundary point k = (0, 0, 1), is forbidden or nearly so: its Kane energy 2|p|²/m is under 0.01 eV. The first transition at that point whose mean Kane energy is 1 eV or more lies 0.28 eV higher.", "Some polarisation reaches 1 per μm at 3.51 eV, and at 3.71 eV all of them do, a spread of 0.21 eV. By axis, it is first reached at 3.51 eV along a, 3.71 eV along b and 3.66 eV along c.", "Up to 10 eV, the mean ε₂, smoothed, has a peak of 6.6 at 8.0 eV."]}, "run_times": {"this_property": ["HSE06 single point with band energies (10 atoms, 48 k-points, bands at 3 k-points): 25 s on 16 vCPUs (AMD EPYC).", "r²SCAN+rVV10 single point with independent-particle optics, 2 runs (10 atoms, 64 k-points): 31 s (1 k-point for the optics, 47 empty bands) and 2.5 min (76 empty bands) on 4 vCPUs (AMD EPYC).", "Together these used 19 vCPU-minutes."]}}